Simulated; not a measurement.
{"film": "amorphous Ga–Zn oxide (Ga:Zn = 5:1)", "defect": "one added H", "method": "Plane-wave PAW DFT in VASP 6.6.1, with the potentials In_d, Ga_d_GW, Zn, O and H, at 450 eV, in a periodic amorphous cell of about 72 metal atoms, made self-consistent at the one k-point (¼, ¼, ¼). Each run begins with a rough one in PBEsol, which in a charged cell gives a BRMIX warning, as it starts from neutral atoms. Every run is a single point at a structure that r²SCAN relaxed in our DFT code, in a cell that a learned potential had quenched. A defect's structure is a minimum from a search about one site. It needn't be the lowest there, nor its charge the stable one. The cell has one defect for about 100 O, and a uniform background cancels any charge. Its O are matched to the perfect film's by the least movement, which also names any vacant site, and a distance from the defect is from the nearest of that site and its H. r²SCAN and LAK are meta-GGAs, and HSE06 is a screened hybrid. A shift is a core electron's binding energy, as XPS sees it, less its element's mean in the perfect cell. An initial-state shift has no hole, and is that of the depth of r²SCAN's 1s level, for the metals too. A shift with the hole comes from the cost in total energy of taking an electron from one atom's O 1s, In 3d, Ga 2p or Zn 2p shell and out of the cell, while the valence electrons relax, without spin, and the atoms and the other core electrons are held. That cost less the 1s level's depth is set against its mean over eight O, or two atoms of that metal, drawn at random from the perfect cell, and the difference is added to the initial-state shift. A defect's cell is aligned with the perfect one on the levels of the half of the atoms that lie furthest from the defect. The atoms described are any hydroxyl's O, the nearest metal to any H on metal and, where electrons are trapped, the nearby metal or pair of metals whose spheres gain most s electrons in r²SCAN. Beside an H, those must also match the metals that hold the electrons in our DFT code. If that leaves no O or no metal, the most changed one is added, which is that within 4 Å whose 1s level the defect moves most, up or down. In, Ga and Zn count as bonded to O within 2.65, 2.35 and 2.5 Å, and to H within 2.45, 2.2 and 2.25, and H to O within 1.3.", "film's_making": "The film is modelled by 8 cubic, periodic and stoichiometric cells of 174 atoms, with no surface and no hydrogen of their own. A learned potential cooled each from a melt, at 10 K/ps from 1,900 to 700 K, at no pressure. r²SCAN relaxed the cells to zero pressure, though a cube keeps a shear stress of about 1 GPa, and aged them: it put a vacancy (neutral, and +2) or a proton at each O, or a hydride beside each metal atom, relaxed, undid that and relaxed again, and kept any form that was over 0.04 eV lower with no O–O or metal–metal bond. A wider search can still find lower ones. A sputtered or ALD film isn't made so, and its structure may differ.", "known_errors": "An initial-state shift can have the wrong sign beside a defect: in our first 450 or so defects, r²SCAN's hole added 0.4 to 1.0 eV at a hydroxyl, and took 0.3 to 1.0 eV from a metal with trapped electrons, 0.2 ± 0.1 from a hydride's metal and 0.1 ± 0.2 from an O beside a vacancy. Beside a charged defect that was alone, with no free carriers, the shifts would be roughly 0.2 eV higher for each positive charge and lower for each negative one, which can be 100% of them, and that isn't added. The few drawn atoms leave the zero of the shifts with a hole unsure by about 0.04 eV, or 8% of a shift of 0.5 eV. In five defects' cells, a cutoff of 600 eV or four k-points moved r²SCAN's shifts by at most 0.01 eV, or 2% of their mean size. Between gases, such shifts were within about 5% of those of PySCF with all electrons, though each metal had only two or three gases. No larger cell was tried, and no second code has repeated a film.", "lab_check": "Against hydroxyls' measured O 1s shifts in eight crystalline hydroxides and oxyhydroxides, r²SCAN's were 14% (0.16 eV) off on average, mostly too small, which passes our bar of 25%. LAK's and HSE06's were 12% off. In amorphous InGaZnO₄, ZnGa₂O₄ and ZnAl₂O₄, seven separations of O 1s from a metal's line, less the same in that metal's own oxide, were 92% (0.23 eV) off in r²SCAN, which misses that bar, though the sources themselves scatter by 0.1 to 0.3 eV. The shifts of metal–metal bonds in GaSe and InSe had the right sign and were 33% too small, but are too few for a test. No shift at a vacancy or a hydride was checked.", "series": "XPS shifts: added H atoms in amorphous Ga–Zn oxide (Ga:Zn = 5:1)", "cell": {"name": "cell 1, site 136", "atoms_with_no_defect": "Ga60 Zn12 O102", "side_Å": 12.77, "film's_density_g/cm³": 5.2}, "charge": "+1", "hydrogen_is": "a hydroxyl", "atoms_within_4_Å_of_the_defect_or_described_below,_by_their_numbers_in_this_cell,_xyz_in_Å": "H 174: 0.00 0.00 0.00; O 127: 0.29 0.53 0.78; O 89: 0.12 -0.99 -1.48; Ga 10: 1.76 -0.30 1.54; Ga 9: -0.92 1.66 1.72; Ga 8: -1.70 -0.94 -1.72; O 136: -2.61 -0.24 -0.25; Ga 35: 1.09 0.30 -2.55; O 120: -0.38 1.59 -2.34; O 156: -1.37 -2.10 1.38; O 85: 2.29 1.18 -1.46; O 86: 2.84 -1.06 0.29; O 113: -0.58 3.09 0.49; O 146: 0.94 -1.32 2.82; O 106: -1.53 0.34 2.97; Ga 52: -0.25 3.11 -1.32; Ga 4: 1.41 -2.44 -1.89; Ga 25: -1.01 -1.44 3.16; O 144: 2.62 1.26 2.24; Ga 20: -3.10 -1.98 0.49; O 133: -2.35 -2.64 -1.26; O 134: -2.90 1.90 1.50; O 124: 0.62 -3.72 -0.41; Ga 46: -0.44 -3.63 1.10; Ga 6: 3.76 0.17 -0.82; O 168: 2.33 -1.16 -2.85; Ga 34: -3.72 1.19 -0.04; O 93: -2.32 -0.05 -3.23", "about_this_form": ["The film doesn't go back once this defect is undone, so its changes include a lasting rearrangement."], "atoms": [{"line": "O 1s of atom 127", "is": "a hydroxyl's O", "neighbours_(and_how_many_O_each_metal_has)": "Ga at 1.86 Å (4 O), Ga at 1.90 Å (5 O); H at 0.983 Å", "from_the_defect_Å": 0.98, "in_the_perfect_film": "Ga at 1.84 Å (4 O), Ga at 1.88 Å (5 O), Ga at 1.94 Å (4 O)", "moved_from_there_Å": 0.27, "initial-state_shift_in_r²SCAN_eV": 0.61, "of_which_the_change_from_the_perfect_film_eV": 0.57, "shift_with_the_hole_eV": {"r²SCAN": 1.34, "LAK": 1.45, "HSE06": 1.36}}, {"line": "Ga 2p of atom 4", "is": "the most changed metal within 4 Å", "neighbours": "O at 1.84, 1.86, 1.99, 2.01 and 2.11 Å; nearest metal Ga at 2.83 Å", "from_the_defect_Å": 3.4, "in_the_perfect_film": "O at 1.85, 1.86, 1.88, 2.00 and 2.13 Å; nearest metal Ga at 2.81 Å", "moved_from_there_Å": 0.16, "initial-state_shift_in_r²SCAN_eV": 0.06, "of_which_the_change_from_the_perfect_film_eV": 0.3, "shift_with_the_hole_eV": {"r²SCAN": -0.02, "LAK": 0.0, "HSE06": 0.0}}], "other_atoms_within_4_Å": {"columns": "the atom (and its neighbours), its distance from the defect in Å, its initial-state shift in r²SCAN, and the change in that from the perfect film, in eV", "rows": ["O 89 (Ga3) 1.78 0.14 0.61", "Ga 10 (4 O) 2.36 0.25 0.07", "Ga 9 (5 O) 2.56 0.11 0.09", "Ga 8 (4 O) 2.60 0.19 0.21", "O 136 (Ga3) 2.64 0.19 -0.07", "Ga 35 (5 O) 2.79 -0.43 -0.05", "O 120 (Ga3) 2.86 -0.36 -0.16", "O 156 (Ga3) 2.86 0.06 0.05", "O 85 (Ga3) 2.96 -0.40 -0.11", "O 86 (Ga2Zn) 3.04 0.14 0.19", "O 113 (Ga3) 3.18 -0.41 0.01", "O 146 (Ga3) 3.25 0.01 0.10", "O 106 (Ga3) 3.36 -0.17 0.05", "Ga 52 (4 O) 3.39 -0.39 -0.04", "Ga 25 (5 O) 3.61 -0.08 0.07", "O 144 (Ga3) 3.67 0.79 -0.03", "Ga 20 (5 O) 3.71 0.06 0.22", "O 133 (Ga2Zn, was GaZn2) 3.75 0.00 0.78", "O 134 (Ga3Zn) 3.78 0.44 0.01", "O 124 (Ga3Zn) 3.79 0.65 0.18", "Ga 46 (4 O) 3.82 0.37 0.06", "Ga 6 (5 O) 3.85 0.08 0.07", "O 168 (Ga2Zn) 3.86 -0.73 0.17", "Ga 34 (4 O) 3.91 -0.18 -0.08", "O 93 (Ga3, was Ga2) 3.97 0.56 1.63"]}, "initial-state_shifts_in_r²SCAN_of_the_cell's_101_O_other_than_a_hydroxyl's": {"mean_change_from_the_perfect_film_of_the_15_within_4_Å_eV": 0.23, "greatest_eV": {"here": 0.95, "at_the_same_sites_in_the_perfect_film": 0.94}, "number_over_+0.8_eV": {"here": 2, "at_the_same_sites_in_the_perfect_film": 3}}, "rough_addition_to_the_shifts_beside_the_defect_if_it_were_alone,_with_no_background_or_free_carriers,_as_a_point_charge_in_the_film's_calculated_static_permittivity_eV": 0.24, "mean_seconds_for_one_hole_on_16_vCPUs,_with_the_last_two_starting_from_r²SCAN's_orbitals": {"the start in PBEsol": 286, "r²SCAN": 346, "LAK": 367, "HSE06": 3068}, "run_times": ["r²SCAN ground state, with core levels and field gradients, in VASP, 2 runs (174 to 175 atoms): 551 to 562 s each on 16 vCPUs (AMD EPYC, Intel Xeon).", "single points with a core hole in r²SCAN, then LAK, then HSE06, in VASP, 2 runs (175 atoms): 3,513 to 4,626 s each on 16 vCPUs (AMD EPYC, Intel Xeon).", "LAK ground state, with core levels and field gradients, in VASP (175 atoms): 934 s on 16 vCPUs (AMD EPYC).", "HSE06 ground state, with core levels and field gradients, in VASP (175 atoms): 4,160 s on 16 vCPUs (AMD EPYC)."]}